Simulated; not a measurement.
{"formula": "Rb2U2ZrSe6", "space_group": "C2/m", "property": "magnetic ground state among collinear orders", "method": {"name": "r²SCAN+rVV10", "program": "dft", "known_error": "On compounds of Ce, Yb and the actinides in our tests, it told rightly whether a magnet has a net moment or is an antiferromagnet in 29 of 41, and gave moments to 30 of 43 that have no magnetic order. Its competing phases and elements may have used any of our builds. Put on one zero, their energies agreed within 0.13 meV per atom in nine of ten, but about one magnetic run in fifty ended in another state."}, "notes": ["The moments are spins alone, and a site's is that within a sphere whose radius is about 0.4 of its atom's shortest bond.", "A label such as Se1 counts that element's sites, in the structure's order.", "The values with spin–orbit coupling rest on a further run, with no atom moved and the spins started along c. All the others leave it out. A small change in an actinide's spin doesn't show that the coupling matters little.", "The polarisation is averaged over about 0.1 eV.", "A partly filled 5f shell has several states in r²SCAN, and a calculation can end in one that is up to 0.1 eV per atom above the lowest, with another gap and another ranking of the magnetic orders.", "The moments on uranium are the spins alone, without the orbital moment, which opposes the spin and is usually as large or larger. The real moments on uranium, and their order, may be quite different, or they may vanish.", "r²SCAN+rVV10 can give a metal moments that are too large, or that the real one lacks, and can choose the wrong order."], "caution": "Some of these results are doubtful; see the notes after them.", "values": {"magnetic_order": "ferromagnetic", "kind_of_order_is_decided_in_this_method": false, "net_moment_μB_per_formula_unit": 6.0, "magnetisation_T": 0.2, "site_moments_μB": {"U": 2.51, "Zr": 0.24, "Se1": -0.03, "Se2": -0.03}, "spin_polarisation_at_fermi_level_percent": 100, "whole_band_gap_of_the_insulating_spin_eV": 2.3, "with_spin_orbit": {"sizes_of_spin_moments_μB": {"U": 2.36, "Zr": 0.28}, "net_spin_moment_μB_per_formula_unit": 5.78}, "without_it_on_the_same_k_points": {"sizes_of_spin_moments_μB": {"U": 2.51, "Zr": 0.25}, "net_spin_moment_μB_per_formula_unit": 6.0}, "list_of_orders_from_another_structure_or_filling": [{"order": "spins opposed in none of the U–U pairs at 4.10 Å, half at 4.13 Å and half at 8.40 Å", "energy_meV_per_magnetic_atom": -7.4}, {"order": "parallel spins", "energy_meV_per_magnetic_atom": 0}, {"order": "spins opposed in none of the U–U pairs at 4.10 Å, none at 4.13 Å and all at 8.40 Å", "energy_meV_per_magnetic_atom": 0.8}, {"order": "spins opposed in all of the U–U pairs at 4.10 Å, half at 4.13 Å and half at 8.40 Å", "energy_meV_per_magnetic_atom": 4.3}]}, "structure": {"cell": {"a": 7.153, "b": 12.271, "c": 8.446, "beta": 106.77}, "sites": [["Rb", "4g", 0, 0.1709, 0], ["U", "4h", 0, 0.3334, 0.5], ["Zr", "2c", 0, 0, 0.5], ["Se", "4i", 0.2469, 0, 0.3047], ["Se", "8j", 0.2257, 0.1568, 0.6963]], "relaxed_in": "r²SCAN+rVV10", "starting_structure": "a calculated one from the Alexandria database"}, "ground_state": {"method": "r²SCAN+rVV10", "program": "dft", "energy_above_hull_meV_per_atom": 9}, "notes_on_the_results": {"notes": ["By their coarse meshes of k-points, the list's energies can be several meV off.", "The runs in the list of orders had another structure, spin state or filling of the orbitals than the ground state, so their energies don't measure the coupling of its spins.", "The magnetic order is undecided, since an order that lay near or below parallel spins in rougher runs has no final run on this structure. The values are for the lowest that has one.", "This is the lowest state found from 12 collinear starts. The list's distances and energies, per U, are from rougher runs with fewer k-points, on the structure to which parallel spins first relaxed. With the two compared states relaxed and with the full k-points, the best other state lies 20 meV per U higher. The list leaves out further states, from +20 up.", "Parallel spins gain 29 meV per U by a distortion that changes the crystal's symmetry, to which an opposed order led. Much of that gain may come from another filling of the f orbitals, and not from the atoms' moves.", "Another order, which lay 0.8 meV per U above parallel spins in the rougher runs, has no final run on this state's structure. So their lead may be smaller.", "It is a half-metal, with its gap in the minority spin. r²SCAN puts the filled 5f levels of uranium too high and the empty ones too low, which can close a gap, and then makes its magnetic order and spin polarisation unreliable.", "The ground state's bands, in r²SCAN+rVV10, touch or overlap only slightly, and that functional can close a real gap.", "Spin–orbit coupling takes the ground state's density of states at the Fermi level from 0.10 to 0.14 per eV per atom."]}}